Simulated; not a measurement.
{"formula": "Rb3Mn2Cl7", "space_group": "I4/mmm", "property": "vacancy", "of": {"defect": "Cl vacancy", "site": ["Cl", "8g", 0, 0.5, 0.0947], "charge": 0}, "method": {"name": "r²SCAN+U+rVV10 (U = 1.7 eV on Mn) supercell, relaxed in a fixed cell", "program": "dft", "known_error": ""}, "notes": ["It is in an antiferromagnetic supercell of 72 atoms that repeats every 10.1 Å.", "With a U, the energy of elemental Cl has a shift that is fitted to measured formation enthalpies.", "In the compound the chemical potential of Cl is at most its element's, and wherever it is lower, the vacancy costs less by as much.", "Only the neutral defect was calculated, though in a crystal with a gap a charged one may cost less.", "An element's sites are numbered in the order in which the structure lists them.", "The remaining notes are on the crystal's structure and ground state.", "In our tests on five chlorides and bromides, the gap in r²SCAN with a U was up to 1.5 eV too narrow.", "r²SCAN+U+rVV10 can choose the wrong magnetic order, or give one to a crystal that really has none."], "caution": "The crystal's structure or ground state is in some doubt; see the notes after the results.", "structure": {"cell": {"a": 5.03, "c": 26.048}, "sites": [["Rb", "2a", 0, 0, 0], ["Rb", "4e", 0, 0, 0.1815], ["Mn", "4e", 0, 0, 0.4015], ["Cl", "2b", 0, 0, 0.5], ["Cl", "4e", 0, 0, 0.3057], ["Cl", "8g", 0, 0.5, 0.0947]], "relaxed_in": "r²SCAN+U+rVV10 (U = 1.7 eV on Mn)", "starting_structure": "a calculated one from the Materials Project"}, "values": {"formation_energy_with_its_atom_put_in_its_element_eV": 4.49, "element_as": "Cl₂'s fitted energy", "change_of_net_moment_muB": 1.0}, "ground_state": {"method": "r²SCAN+U+rVV10", "program": "dft", "energy_above_hull_meV_per_atom": 0, "magnetic_order": "antiferromagnetic"}, "notes_on_the_results": {"notes": ["Of the sites that DFT relaxed, the cheapest is Cl3.", "Relaxing moves the nearest atoms: 2 Mn by 0.12 to 0.74 Å inwards.", "The crystal's gap in r²SCAN+U+rVV10 is 4.72 eV, and the vacancy leaves 1.0 electrons in it, about 2.5 eV above the valence band, and 1.0 empty states in it, about 4.1 eV above the valence band.", "Taken as a simple anion's, the vacancy frees one electron. A U can hold it on single atoms, so relaxations were started with it on chosen atoms, and with none chosen. In the lowest, no single atom with a U takes up much of it. Every start ended in that state. Other placements may be lower.", "A learned potential (PET-OMat) gave DFT its first guesses, and found no other low minimum by pushing the atoms around this vacancy. Also relaxed: Cl1, 0.01 eV higher (its largest move is Mn's 0.34 Å and its highest filled level lies about 3.3 eV above the valence band); Cl2, 0.13 eV higher (its largest move is Cl's 0.08 Å and its highest filled level lies about 3.5 eV above the valence band).", "The remaining notes are on the crystal's structure and ground state.", "Learned potentials relaxed some other structures of this formula and put them higher, and DFT didn't calculate them, so one may still be lower."]}, "run_times": {"this_property": ["The learned potential PET-OMat, relaxations of a supercell with a vacancy (71 atoms, 3 defect positions): 42 s on 16 vCPUs (Intel Xeon).", "r²SCAN+U+rVV10 relaxation in a fixed cell, 7 runs (4 k-points, spin-polarised): from 48 s (71 atoms, 6 steps) to 3.2 min (71 atoms, 8 steps) on 16 vCPUs, summing to 17 min.", "r²SCAN+U+rVV10 single point (24 atoms, 12 k-points, spin-polarised): 15 s on 4 vCPUs (AMD EPYC).", "r²SCAN+U+rVV10 single point, 4 runs (spin-polarised): from 8 s (24 atoms, 36 k-points) to 2.8 min (71 atoms, 12 k-points) on 16 vCPUs, summing to 6.2 min.", "Together these used 6.3 vCPU-hours.", "Its runs, timed or not, include those on the perfect crystal, but not any shared ones behind its element's energy."]}}